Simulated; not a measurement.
{"formula": "RbBe2F5", "space_group": "C2", "property": "orbital make-up of the electronic states", "method": {"name": "r²SCAN, with Löwdin's projections of the states", "program": "our DFT code", "known_error": "In our tests on 61 crystals, our DFT code and VASP agreed within 0.05 eV on a centre and 1 point on a share nine times in ten, but another choice of orbitals often changes a share by 10 to 60% of itself, and typically moves a centre by 0.1 eV, or by 0.3 for an early metal's d and 0.7 for a metal's p."}, "notes": ["Our DFT code projects the states on free atoms' orbitals, made orthogonal by Löwdin's method, and our own script averages over energy, so counts and shares are approximate.", "A shell's centre is the mean energy of the middle 80% of its filled states, over all its element's atoms, and its marks are the means around their 10% and 90% points. Its count includes its share of the bonds, so a formally empty shell has one too.", "What a shell has below the lowest energy that is counted, as in the 2s bands of N, O and F, is left out, so its count can be short.", "Energies are from the valence-band top, and states are counted down to −12 eV, or −17 for Rb 4p. A shell may have gaps between its marks, so its centre is a mean and needn't be a level. Weight in a distant band can pull a mark far out, and the centre too.", "The shares of the highest filled and the lowest empty state are means over any states that are degenerate with them. Those within 0.3 eV can differ, since a flatter band nearby can outweigh that state.", "These states are calculated without spin–orbit coupling, which would split Rb 4p.", "The remaining notes are on the crystal's structure and ground state.", "The gap of a halide in r²SCAN is typically 25 to 35% too narrow, by our tests."], "caution": "Some of these results are doubtful; see the notes after them.", "structure": {"cell": {"a": 8.184, "b": 4.474, "c": 6.157, "beta": 94.76}, "sites": [["Rb", "2a", 0, 0, 0], ["Be", "4c", 0.1657, 0.5839, 0.5885], ["F", "2b", 0, 0.7378, 0.5], ["F", "4c", 0.1622, 0.4804, 0.8179], ["F", "4c", 0.1967, 0.3265, 0.4248]], "relaxed_in": "r²SCAN", "starting_structure": "a calculated one from the Materials Project"}, "values": {"filled_shells": {"Rb 4p": {"electrons_per_atom": 6.0, "centre_eV": -6.12, "lower_mark_eV": -6.2, "upper_mark_eV": -5.9}, "F 2p": {"electrons_per_atom": 5.6, "centre_eV": -1.7, "lower_mark_eV": -4.2, "upper_mark_eV": -0.2}}, "shares_within_0.3_eV_of_the_valence_band_top_percent": {"F 2p": 97, "the rest": 3}, "shares_within_0.3_eV_of_the_conduction_band_bottom_percent": {"F 2p": 1, "the rest": 99}, "shares_of_the_highest_filled_state_percent": {"F 2p": 98, "the rest": 2}, "shares_of_the_lowest_empty_state_percent": {"the rest": 100}}, "ground_state": {"method": "r²SCAN", "program": "our DFT code", "energy_above_hull_meV_per_atom": 0, "magnetic_order": "none"}, "notes_on_the_results": {"notes": ["The highest energy at which Rb 4p holds most of the states is −5.96 eV, and the next band begins 0.95 eV above that.", "The rest of the states lies in shells that aren't named, such as most elements' outer s, or in no orbital, as between the atoms. At the conduction-band bottom it is so large that the named shells are a poor description. Most metals' empty p shells aren't projected on, so their neighbours' counts and shares take in part of that weight.", "The remaining notes are on the crystal's structure and ground state.", "The crystal's relaxation began in space group P1 with 8 atoms in the primitive cell, and ended within 0.03 Å of the higher symmetry of space group C2."]}, "run_times": {"this_property": ["Our DFT code, r²SCAN single point with density of states (8 atoms, 168 k-points, 1,764-point k-mesh for the density of states): 34 s on 16 vCPUs (AMD EPYC)."]}}